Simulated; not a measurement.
{"formula": "K5VO4F2", "space_group": "Amm2", "property": "electric field gradients and quadrupole couplings", "method": {"name": "r²SCAN", "program": "dft", "known_error": "In our tests on 74 crystals, 83 quadrupole couplings of various elements lay typically 10% from the measured ones, and within 25% four times in five, though small ones can be far off."}, "notes": ["The gradients are for atoms at rest. Vzz is the tensor's principal value of largest size. A coupling is the size of eQVzz/h, for the isotope's tabulated quadrupole moment Q (Stone, IAEA, INDC(NDS)-0833, 2021). A site's number counts its element's sites in the structure's order.", "The remaining notes are on the crystal's structure and ground state.", "In a chromate or an alkali metal's vanadate, the gap in r²SCAN can be too wide, as four were by 15 to 23% in our tests."], "caution": "Some of these results are doubtful; see the notes after them.", "values": {"sites": {"K1": {"Vzz_1e21_V_per_m2": -2.23, "asymmetry": 0.98, "isotope": "39K", "quadrupole_coupling_size_MHz": 3.25, "highest_NQR_line_MHz": 1.86}, "K2": {"Vzz_1e21_V_per_m2": 2.68, "asymmetry": 0.72, "isotope": "39K", "quadrupole_coupling_size_MHz": 3.91, "highest_NQR_line_MHz": 2.12}, "V": {"Vzz_1e21_V_per_m2": -0.92, "asymmetry": 0.64, "Vzz_axis": "along c", "isotope": "51V", "quadrupole_coupling_size_MHz": 1.15, "highest_NQR_line_MHz": 0.236}, "O1": {"Vzz_1e21_V_per_m2": 1.41, "asymmetry": 0.88, "isotope": "17O", "quadrupole_coupling_size_MHz": 0.873, "highest_NQR_line_MHz": 0.235}, "O2": {"Vzz_1e21_V_per_m2": 1.58, "asymmetry": 0.48, "isotope": "17O", "quadrupole_coupling_size_MHz": 0.977, "highest_NQR_line_MHz": 0.282}, "F": {"Vzz_1e21_V_per_m2": -1.33, "asymmetry": 0.7}}}, "structure": {"cell": {"a": 7.63, "b": 9.573, "c": 6.181}, "sites": [["K", "2a", 0, 0, 0], ["K", "8f", 0.2623, 0.1866, 0.4843], ["V", "2b", 0.5, 0, 0.9856], ["O", "4c", 0.3167, 0, 0.1476], ["O", "4e", 0.5, 0.1444, 0.8205], ["F", "4d", 0, 0.2163, 0.7451]], "relaxed_in": "r²SCAN", "starting_structure": "a calculated one from the Alexandria database"}, "ground_state": {"method": "r²SCAN", "program": "dft", "energy_above_hull_meV_per_atom": 33, "magnetic_order": "none"}, "notes_on_the_results": {"notes": ["By Löwdin's projections, V's d orbitals hold 3.33 electrons, and dxy + dx²−y² − (dxz + dyz)/2 − dz² is −0.01, with z along the axis of Vzz. These counts move charge from anions to cations, so they compare only between sites with like neighbours, and to about 0.03 electron. A positive imbalance makes Vzz more positive, but uneven p orbitals, which aren't counted, often outweigh it.", "Where the asymmetry is near 1, Vzz's sign and axis say little."]}, "run_times": {"this_property": ["r²SCAN single point with electric field gradients (12 atoms, 160 k-points): 29 s on 4 vCPUs (Intel Xeon).", "r²SCAN single point (12 atoms, 160 k-points): 52 s on 4 vCPUs (Intel Xeon).", "Together these used 5.4 vCPU-minutes."]}}